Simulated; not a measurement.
{"formula": "MgCrO4", "space_group": "Cmcm", "property": "point defect", "of": {"defect": "Fe on Mg's site"}, "method": {"name": "r²SCAN supercell at one k-point, searched from several starting structures in PBEsol, relaxed in VASP, given its energies by single points in our DFT code, corrected for its size, and set against HSE06's band edges", "program": "VASP 6.6.1 for the supercells' structures, with our DFT code for their energies, our DFT code for the band edges and the permittivity, and pydefect 0.10.1 for the correction", "known_error": "Twenty-nine levels of Ti to Cu, nearly all in tetrahedral semiconductors, were 0.2 eV from measured ones on average, but both in gaps of over 3.5 eV were 0.8 too high; formation energies were 0.5 eV off for Schottky and Frenkel pairs, nearly all in halides, and a like calculation of neutral oxygen vacancies was 0.8 eV off. All those tests but the oxygen vacancies' had VASP's energies for the supercells, and not our DFT code's. The cells weren't relaxed again in our DFT code, which would usually change the energies only slightly. A capture's relaxation and emission peak are more sensitive to that."}, "notes": ["Charges from +4 to −2 were calculated, in a supercell of 96 atoms whose images lie 11.0 Å apart. There, at one mean-value k-point, away from Γ, VASP relaxed 33 defect structures with PBEsol, and then, with r²SCAN, the best at each charge that the defect held. A relaxation stops, often at its first step in the second functional, once it is predicted to gain under 4 meV more in the first or 8 meV in the second, and that gain is counted. One that runs out of steps may have up to 50 meV left. The size correction (after Kumagai and Oba) uses a static permittivity of 5.9 to 9.6 by axis.", "The remaining notes are on the crystal's structure and ground state.", "In a chromate or an alkali metal's vanadate, the gap in r²SCAN can be too wide, as four were by 15 to 23% in our tests."], "caution": "Some of these results are doubtful; see the notes after them.", "structure": {"cell": {"a": 5.485, "b": 8.314, "c": 6.345}, "sites": [["Mg", "4a", 0, 0, 0], ["Cr", "4c", 0, 0.3587, 0.25], ["O", "8f", 0, 0.2467, 0.0438], ["O", "8g", 0.2479, 0.973, 0.25]], "relaxed_in": "r²SCAN", "starting_structure": "a calculated one from the Materials Project"}, "values": {"host_band_gap_eV": 3.78, "stable_charges": [2, 1, 0], "further_charges_may_be_stable": true, "transition_levels": [{"charges": "+2/+1", "above_valence_band_eV": 0.23, "below_conduction_band_eV": 3.55}, {"charges": "+1/0", "above_valence_band_eV": 2.53, "below_conduction_band_eV": 1.25}], "formation_energy_with_fermi_level_at_valence_band_top_eV": {"+3": -1.47, "+2": -1.66, "+1": -1.43, "0": 1.1}, "formation_energy_with_fermi_level_in_mid_gap_eV": 0.46, "growth_for_these_energies": {"chemical_potentials_from_elements_at_0_K_eV": {"Fe": -2.84, "Mg": -4.97}, "in_equilibrium_with": ["solid MgO from the Materials Project", "solid MgCr₂O₄ from the Materials Project", "solid MgFe₂O₄ from the Materials Project"]}, "unpaired_electrons": {"+2": 4, "+1": 5, "0": 4}, "capture_of_a_carrier": {"charge_before": 0, "captures": "hole", "zero_phonon_line_eV": 2.53, "relaxation_energy_eV": 0.38, "mean_phonon_energy_meV": 95, "huang_rhys_factor": null, "classical_barrier_to_nonradiative_capture_eV": null, "emission_peak_if_radiative_eV": 2.16, "emission_width_at_300_K_eV": 0.46}}, "ground_state": {"method": "r²SCAN", "program": "our DFT code", "energy_above_hull_meV_per_atom": 0, "magnetic_order": "none"}, "notes_on_the_results": {"notes": ["Aligned by the mean electrostatic potential, HSE06's valence-band top lies 0.67 eV below r²SCAN's, and its conduction-band bottom 0.46 eV above r²SCAN's, whose gap is 2.65 eV with the supercell's settings. Unless it is said below, a deep level stays put while those edges move, so its depth changes by that edge's shift.", "The formation energies and levels are from single points in our DFT code with r²SCAN, at the same k-point, on the structures that VASP relaxed: the perfect cell's and the defect's at charges of +4, +3, +2, +1, 0 and −1. The elements' energies are our DFT code's too, as the chemical potentials are. The structures, the spins, the orbitals that decide which states count and the relaxation that follows a capture are VASP's. So are r²SCAN's own gap and band edges above, and the energy by which the perfect crystal traps a carrier, which therefore compares only roughly with the energies here. Any other structure's energy is VASP's, plus the two codes' difference at the nearest of those charges.", "At a charge of 0, with four unpaired electrons and 84% of the atoms' spin on one Fe, it has 6 O at 1.98 to 2.07 Å, where Mg had 6 O at 2.07 to 2.10 Å. At a charge of −1, with three unpaired electrons and 65% of the atoms' spin on one Fe, it has 6 O at 1.97 to 2.06 Å, where Mg had 6 O at 2.07 to 2.10 Å. At a charge of +1, with five unpaired electrons and 85% of the atoms' spin on one Fe, it has 6 O at 1.97 to 2.01 Å, where Mg had 6 O at 2.07 to 2.10 Å. At a charge of +2, with four unpaired electrons and 85% of the atoms' spin on one Fe, it has 6 O at 1.83 to 1.99 Å, where Mg had 6 O at 2.07 to 2.10 Å.", "By these energies the crystal can't form from O₂ at 1000 K and 1 bar (−1.10 eV for O), so the growth that needs the least of that gas is taken, whether or not it is the best.", "At a charge of 0 the defect can capture a hole from the valence-band top, which frees 2.53 eV. The atoms then move, by 0.8 amu^½ Å in mass-weighted distance, and give 0.38 eV to phonons, so the emission peaks at 2.16 eV. Of that relaxation, 0.25 eV is the correction for the cell's size, mostly for the ions' polarisation beyond it. The motion and its forces are only those within the cell. By the forces that set off that motion, the phonons' mean energy is 95 meV. That makes the band 0.45 eV wide at half its height in the cold, and 0.46 eV at 300 K. The classical barrier to capture and the Huang–Rhys factor are too sensitive to the small forces that were left on the initial structure to be given. Any error in HSE06's gap passes into these energies. Stiff modes rule the phonons' mean energy, so a Huang–Rhys factor made from it would be a lower bound. This isn't the light of a transition within Fe's own d or f shells, which wasn't calculated. The hole is taken from its band's edge, though by this method it first traps itself in this crystal, by perhaps 0.25 eV, which would lower the zero-phonon line by as much. In our tests in GaN, this method's emission peaks were 0.15 to 0.9 eV too low.", "At a charge of −1 at least one starting structure didn't settle, or rearranged the whole cell, and is left out. Where Fe has a partly filled d or f shell, its levels are less sure, since r²SCAN misplaces such a shell. That near the valence-band top, and at so high a charge, (+2/+1) may not lie in the gap at all, given the error of the correction for the cell's size.", "At a charge of −1, but for the move of the conduction-band bottom to HSE06's, electrons are bound hardly more deeply than in the perfect crystal, if at all, and may lie on the host. So that charge isn't counted. Whether a charge more negative than 0 is stable isn't known, since that turns on an energy that this method can't give.", "These numbers aren't settled, and are only for information. With the Fermi level at the valence-band top, the formation energy came out at 1.84 eV at a charge of +4 and 4.65 eV at −1. Counted from the valence-band top, the runs put the level (0/−1) at 3.55 eV.", "With the Fermi level less than 1.43 eV above the valence-band top its energy is below zero, so it would form until it had pushed the Fermi level back.", "At a charge of +3, where it isn't stable, the last carriers may be the band's own, which only so small a cell holds near the defect. The size correction reaches 2.1 eV, so the energy at a charge of +3 is less sure. The level (+2/+1) lies inside r²SCAN's own valence band, and would leave the gap if it moved with that edge to HSE06's. By this method, the last hole at a charge of +2 is bound hardly more deeply, if at all, than one that traps itself in the perfect crystal, which gains perhaps 0.25 eV with its self-interaction avoided. So it may belong or pass to the host, and that charge may not be stable. An electron that might trap itself beside it wasn't sought. Only the nearest neighbours are listed, so longer bonds may be left out. In such a compound of Cr, HSE06's gap may be too wide as well as too narrow, and the levels' depths err with it. The edges' error also passes into the formation energies of charged states, and of those with a shallow or localised carrier."]}, "run_times": {"this_property": ["Our DFT code, r²SCAN single point, 8 runs: from 5 s (12 atoms, 60 k-points) to 93 s (96 atoms, 1 k-point, spin-polarised) on 4 vCPUs, summing to 7.5 min.", "Our DFT code, HSE06 single point with band energies (12 atoms, 84 k-points, bands at 1 k-point): 33 s on 16 vCPUs (AMD EPYC).", "Our DFT code, r²SCAN single point with band energies (12 atoms, 180 k-points, bands at 4 k-points): 7 s on 4 vCPUs (AMD EPYC).", "Our DFT code, r²SCAN DFPT Γ-point phonons, permittivity and Born charges with their ground state (12 atoms, 128 k-points, further k-points of its own for the field's response): 27 s on 16 vCPUs (AMD EPYC).", "pydefect, finite-size charge corrections, 38 runs: 2 to 3 s each on 4 vCPUs, summing to 84 s.", "Its runs, timed or not, include those on the perfect crystal, and any on an element, but not those behind its hull of competing phases."]}}